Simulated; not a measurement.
{"formula": "Sc5Ni4Ge4Si2", "space_group": "Immm", "property": "orbital make-up of the electronic states", "method": {"name": "r²SCAN, with Löwdin's projections of the states", "program": "our DFT code", "known_error": "In our tests on 61 crystals, our DFT code and VASP agreed within 0.05 eV on a centre and 1 point on a share nine times in ten, but another choice of orbitals often changes a share by 10 to 60% of itself, and typically moves a centre by 0.1 eV, or by 0.3 for an early metal's d and 0.7 for a metal's p."}, "notes": ["Our DFT code projects the states on free atoms' orbitals, made orthogonal by Löwdin's method, and our own script averages over energy, so counts and shares are approximate.", "A shell's centre is the mean energy of the middle 80% of its filled states, over all its element's atoms, and its marks are the means around their 10% and 90% points. Its count includes its share of the bonds, so a formally empty shell has one too.", "Energies are from the Fermi level, and states are counted down to −12 eV, or −17 for Sc 3d, Ge 4s, Ge 4p and Si 3p. A shell may have gaps between its marks, so its centre is a mean and needn't be a level. Weight in a distant band can pull a mark far out, and the centre too.", "Densities of states are of both spins, and are converged to about 5%, except beside narrow peaks and in dips. Those at the Fermi level are averaged over about 0.1 eV, so beside a steep edge they take in its tail.", "The rest of the states lies in shells that aren't named, such as most elements' outer s, or in no orbital, as between the atoms. Most metals' empty p shells aren't projected on, so their neighbours' counts and shares take in part of that weight.", "The d shell of Sc is wide enough to take in part of the neighbours' states, so its weight in the filled states and at the Fermi level can be too high."], "values": {"filled_shells": {"Sc 3d": {"electrons_per_atom": 1.9, "centre_eV": -2.17, "lower_mark_eV": -6.5, "upper_mark_eV": -0.4}, "Ni 3d": {"electrons_per_atom": 8.9, "centre_eV": -2.17, "lower_mark_eV": -3.5, "upper_mark_eV": -1.0}, "Ge 4s": {"electrons_per_atom": 1.4, "centre_eV": -9.26, "lower_mark_eV": -11.0, "upper_mark_eV": -5.0}, "Ge 4p": {"electrons_per_atom": 3.2, "centre_eV": -3.39, "lower_mark_eV": -6.3, "upper_mark_eV": -1.0}, "Si 3p": {"electrons_per_atom": 3.2, "centre_eV": -3.32, "lower_mark_eV": -6.1, "upper_mark_eV": -1.1}}, "states_at_the_fermi_level_per_eV_per_atom": 0.32, "mean_states_per_eV_per_atom_in_ranges_from_the_fermi_level": {"−1.5 to 0 eV": 0.68, "−0.3 to 0 eV": 0.37, "0 to 0.3 eV": 0.31, "0 to 1.5 eV": 0.44}, "shares_at_the_fermi_level_percent": {"Sc 3d": 51, "Ni 3d": 24, "Ge 4p": 14, "Si 3p": 4, "Ge 4s": 1, "the rest": 7}, "states_at_the_fermi_level_per_eV_per_atom_of_its_element": {"Sc 3d": 0.5, "Ni 3d": 0.29, "Ge 4s": 0.01, "Ge 4p": 0.16, "Si 3p": 0.089}}, "structure": {"cell": {"a": 3.942, "b": 9.197, "c": 13.11}, "sites": [["Sc", "2a", 0, 0, 0], ["Sc", "4h", 0, 0.1686, 0.5], ["Sc", "4i", 0, 0, 0.2729], ["Ni", "8l", 0, 0.2745, 0.1703], ["Ge", "8l", 0, 0.3632, 0.3488], ["Si", "4j", 0.5, 0, 0.409]], "relaxed_in": "r²SCAN", "starting_structure": "a calculated one, made by putting other elements into a structure from the Materials Project or the Crystallography Open Database and relaxing it with the learned potential PET-OMat"}, "ground_state": {"method": "r²SCAN", "program": "our DFT code", "energy_above_hull_meV_per_atom": 49, "magnetic_order": "none"}, "notes_on_the_results": {"notes": ["Within 1.5 eV of the Fermi level the density of states, per eV and atom and averaged over about 0.1 eV, is highest (1.25) at the lower end of that range. Within 1.5 eV of the Fermi level it is lowest (0.29) at +1.15 eV."]}, "run_times": {"this_property": ["Our DFT code, r²SCAN single point with density of states (15 atoms, 10×10×10 k-mesh, 18×18×18 k-mesh for the density of states): 2.2 min on 16 vCPUs (AMD EPYC)."]}}